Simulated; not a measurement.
{"property": "capture of carriers at a defect's level", "host": "zinc-blende BAs", "formula": "BAs", "space_group": "F-43m", "defect": "Fe on a site of B", "symbol": "Fe_B", "level": "(0/-1)", "series": ["Capture at the levels of Fe_B in zinc-blende BAs", "Capture at the (0/-1) level of Fe_B in zinc-blende BAs, alone and with a neighbouring defect", "Capture at the (0/-1) level of defects on a site of B in zinc-blende BAs", "Capture at the (0/-1) level of Fe on a cation's site, in several hosts"], "method": "Every value is calculated by DFT, and not measured, in our plane-wave PAW DFT code. Each is under its method's name: the screened hybrid HSE06; DD-r²SCAN, which is r²SCAN with a share of 1/ε∞ = 0.107 of unscreened exact exchange; the middle-range hybrid HISS; or plain r²SCAN, whose gap is too narrow. The cell has 216 sites, on r²SCAN's lattice, with a shifted 2×2×2 k-mesh and smooth cutoffs centred on 390 eV (HSE06 and HISS) and 510 eV (DD-r²SCAN and r²SCAN). The defect's runs and the band edges take large frozen cores for As. Each charge's start came from a search of many sites, shapes and spins in r²SCAN and HSE06. HSE06 relaxed those starts. To find two states that a downhill path joins, one charge's structure is then given the other charge and relaxed. Each method relaxed both states at those spins, and followed each along the line through the minima, with closed shells kept unpolarised. Lower electronic states were searched for at both minima's structures, and not at the other points. The points take a looser SCF tolerance than the default, which moved a test's energy by under 0.2 meV. Where the carrier leaves its orbital on the defect, the difference of the two curves is extended as a straight line. Levels have Kumagai and Oba's correction (Phys. Rev. B 89, 195205), and count from that method's own band edges. The ions beyond the cell are added, as a second vibration that a point charge displaces, to the relaxation energies, Huang–Rhys factors, light, barriers and cross-sections. Cross-sections follow Alkauskas, Yan and Van de Walle (Phys. Rev. B 90, 075202), on each method's anharmonic curves. All take HSE06's electron–phonon coupling with the bands within 26 meV of the edge, uncorrected for the cell's charge, and a point charge's Sommerfeld factor at HSE06's harmonic mean mass. That analysis is by our own code. There is no spin–orbit coupling, dispersion term, vibrational entropy or narrowing of the gap by vibrations.", "lab_check": {"result": "This kind missed most of the marks that were set before it was compared with measurements. Only its levels passed. The figures are HSE06's, mostly for Si, Ge and GaN, and no gate oxide or silicon nitride was checked.", "levels": "Passed in HSE06 and DD-r²SCAN, and missed in the other two. 55 of 57 were found, and missed by 0.13 eV on average (10% of the gap), and by up to 0.67. DD-r²SCAN's missed by 0.13, HISS's by 0.18 and r²SCAN's by 0.28. Differences within a host missed by 0.14 eV, which is 90% of their mean size, though those over 0.2 eV had the right sign in 93% of pairs. The only three in oxides (Ga₂O₃ and ZnO) were all about 0.4 eV too shallow (34 to 71% of their depth). HSE06's gaps of GaN and AlN are 8% too narrow, and the other hybrids' 5 to 16% too wide. Oxides' gaps may be further off.", "relaxation_energies": "Missed. 20 were too large by 0.17 eV on average (53% of the measured mean), as an offset and not a factor, and the other hybrids' were larger still. In GaN about 0.07 eV of that comes from how the measured ones are defined. Changes within a host were good to 28%, and those over 0.1 eV had the right sign in 96% of pairs. Ten phonon energies were 37% too low, largely as they leave out the ions beyond the cell.", "light": "Missed. All 16 energies were too low, by 0.45 eV on average (17%; DD-r²SCAN's missed by 12% and HISS's by 11%) and by up to 1.3 in ZnO, though changes over 0.2 eV within a host all had the right sign. Ten widths in GaN were within 11% on average, but their order was unreliable.", "cross_sections": "Missed badly. 30 of 44 got a value. The 16 that release under three times their relaxation energy were off by a median factor of 10, and by up to 10⁵. The other 14 were off by a median factor of about 6,000, and by up to 10¹⁰ or more, nearly all too low, as were all 7 at attractive centres.", "barriers": "Missed. The cross-sections' own had a value for only 11, which missed by 0.02 eV on average, or as much as their size. Of the 16 classical barriers on the curves, 8 were under 0.1 eV, and the rest were 0.12 to 2.3 eV. So a high barrier or a small cross-section here doesn't show that the real capture is slow."}, "known_error": "A random sample, of 69 levels of 25 defects, was repeated in HSE06 in a cell about twice as large, at one k-point. In gaps over 2 eV the levels moved by 0.3% of the gap on average, the relaxation energies by 1.5% of their mean and the barriers by 5% of theirs. In narrower gaps those were 1.3%, 7% and 27%, the last mostly in a few cases. Cross-sections typically moved under twofold, but at worst by over 10⁵ (in Ge). By the later, fuller set of those repeats, about one in nine distances between the minima, and one in seven Huang–Rhys factors, moved by 10% or more. Searching 26 crossings in all coordinates changed their barriers by about 20% of their mean, and lowered 5 by over 0.1 eV. In a small cell, VASP's HSE06 repeated 172 sums of the two relaxation energies to 0.3% of their mean in the wider gaps, and to 0.5% in the narrower. In one more it ended in another electronic state, and was 55% higher. A barrier that rests on an extended curve is rough. Searching 47 defects again, with three times the random moves, found a state that was over 0.1 eV lower at 5 of their 154 stable charges (3%), all in oxides.", "definitions": "Q is the mass-weighted distance along the straight line from the higher charge's minimum (x = 0) to the lower's (x = 1). A charge's relaxation energy is its energy at the other's structure above its own minimum. Its phonon energy is from the cell's curvature along Q about that minimum, and its Huang–Rhys factor counts the phonons in its relaxation. A barrier on the curves is the least classical energy at which the two states meet, with the carrier at its band's edge. Tunnelling or a crossing off the line can make a real activation energy far lower, and a repulsive centre's field adds to it. Marcus's is (released − λ)²/4λ, for the mean relaxation energy λ, where the two are within twofold. A capture is inverted if it releases more than the final charge's relaxation energy. Light's energies are vertical ones, between the level and that band's edge. They're given where they lie in the gap and both charges keep the carrier on the defect, and don't show that it glows. A width is at half height, for a Gaussian. It takes one vibration along the line for all those in the cell, and so is narrower than they would give wherever soft and stiff ones both take part. A cross-section is for direct capture by many phonons alone, into one final structure, and is the coefficient over √(3kT/m), with the density-of-states mass. It leaves out capture through excited or hydrogen-like states, other vibrations, Auger capture and light, so a real one can be far larger. The carrier is taken to be in its band, though many oxides trap holes by themselves. A host's atom between the sites, with an empty site beside it, has sometimes just swung aside by about 1 Å, with its bonds whole. A small v is a vacancy.", "notes_with_values_in_HSE06_unless_they_name_another_method": ["Some of these results are doubtful; see the notes after them."], "band_gap_eV": {"HSE06": 1.82, "DD-r²SCAN": 1.88, "HISS": 2.15, "r²SCAN": 1.38}, "level_above_valence_band_eV": {"HSE06": 0.55, "DD-r²SCAN": 0.67, "HISS": 0.53, "r²SCAN": 0.46}, "distance_between_the_minima_u½Å": {"HSE06": 0.51, "DD-r²SCAN": 0.58, "HISS": 0.44, "r²SCAN": 0.64}, "longest_move_of_an_atom_Å": {"HSE06": 0.02, "DD-r²SCAN": 0.02, "HISS": 0.02, "r²SCAN": 0.03}, "states": [{"charge": 0, "net_spin_μB": 5, "structure_in_HSE06": "One Fe lies on a 4-fold site of B, with 4 As at 2.30 Å.", "relaxation_energy_eV": {"HSE06": 0.04, "DD-r²SCAN": 0.05, "HISS": 0.04, "r²SCAN": 0.05}, "phonon_energy_meV": {"HSE06": 36, "DD-r²SCAN": 34, "HISS": 40, "r²SCAN": 32}, "Huang_Rhys_factor": {"HSE06": 1.1, "DD-r²SCAN": 1.4, "HISS": 0.92, "r²SCAN": 1.6}}, {"charge": -1, "net_spin_μB": 4, "structure_in_HSE06": "One Fe lies on a 4-fold site of B, with 4 As at 2.29 Å.", "relaxation_energy_eV": {"HSE06": 0.04, "DD-r²SCAN": 0.05, "HISS": 0.04, "r²SCAN": 0.05}, "phonon_energy_meV": {"HSE06": 36, "DD-r²SCAN": 34, "HISS": 39, "r²SCAN": 33}, "Huang_Rhys_factor": {"HSE06": 1.1, "DD-r²SCAN": 1.3, "HISS": 0.91, "r²SCAN": 1.6}}], "electron_capture": {"reaction": "Fe_B(0) + e⁻ → Fe_B(-1)", "centre": "neutral", "energy_released_eV": {"HSE06": 1.28, "DD-r²SCAN": 1.21, "HISS": 1.62, "r²SCAN": 0.92}, "barrier_on_the_curves_eV": {"HSE06": "over 2.5", "DD-r²SCAN": "over 2.5", "HISS": "over 2.5", "r²SCAN": "over 2.5"}, "Marcus's_barrier_eV": {"HSE06": "over 2.5", "DD-r²SCAN": "over 2.5", "HISS": "over 2.5", "r²SCAN": "over 2.5"}, "emitted_light_eV": {"HSE06": 1.24, "DD-r²SCAN": 1.17, "HISS": 1.59, "r²SCAN": 0.87}, "its_width_at_0_K_eV": {"HSE06": 0.09, "DD-r²SCAN": 0.09, "HISS": 0.09, "r²SCAN": 0.1}, "absorbed_light_that_frees_the_carrier_eV": {"HSE06": 1.32, "DD-r²SCAN": 1.26, "HISS": 1.66, "r²SCAN": 0.97}, "doubts_on_the_cross_section": "In HSE06 the capture releases over three times its relaxation energy, where one vibration gives far too little, and other routes usually take over. The coupling along the line is very weak, as it is where symmetry forbids it, so other vibrations, or a band just past the edge, may carry the capture.", "direct_multiphonon_cross_section_at_300_K_cm²": {"HSE06": "under 1e-24", "DD-r²SCAN": "under 1e-24", "HISS": "under 1e-24", "r²SCAN": "under 1e-24"}, "in_HSE06": {"coupling_eV_per_u½Å": 0.0011, "coupling_taken_at": "Fe_B(-1)", "Sommerfeld_factor_at_300_K": 1.0}}, "hole_capture": {"reaction": "Fe_B(-1) + h⁺ → Fe_B(0)", "centre": "attractive", "energy_released_eV": {"HSE06": 0.55, "DD-r²SCAN": 0.67, "HISS": 0.53, "r²SCAN": 0.46}, "barrier_on_the_curves_eV": {"HSE06": 1.44, "DD-r²SCAN": 1.94, "HISS": 1.48, "r²SCAN": 0.76}, "Marcus's_barrier_eV": {"HSE06": 1.58, "DD-r²SCAN": 2.06, "HISS": 1.64, "r²SCAN": 0.77}, "emitted_light_eV": {"HSE06": 0.51, "DD-r²SCAN": 0.62, "HISS": 0.49, "r²SCAN": 0.4}, "its_width_at_0_K_eV": {"HSE06": 0.09, "DD-r²SCAN": 0.1, "HISS": 0.09, "r²SCAN": 0.1}, "absorbed_light_that_frees_the_carrier_eV": {"HSE06": 0.59, "DD-r²SCAN": 0.71, "HISS": 0.56, "r²SCAN": 0.51}, "doubts_on_the_cross_section": "In HSE06 the capture releases over three times its relaxation energy, where one vibration gives far too little, and other routes usually take over. The coupling is that of one of several orbitals of nearly the same energy, so the carrier's own may differ. With the coupling at Fe_B(-1) instead, HSE06 gives 6.3e-22 cm². An attractive centre often captures much faster through its hydrogen-like states.", "direct_multiphonon_cross_section_at_300_K_cm²": {"HSE06": "under 1e-24", "DD-r²SCAN": "under 1e-24", "HISS": "under 1e-24", "r²SCAN": 7.4e-24}, "in_HSE06": {"coupling_eV_per_u½Å": 0.0001, "coupling_taken_at": "Fe_B(0)", "Sommerfeld_factor_at_300_K": 8.2}}, "agreement_between_methods": {"the_level_lies": {"in the gap's lower half": "HSE06, DD-r²SCAN, HISS and r²SCAN"}, "the_lower_barrier_on_the_curves_is": {"the hole's": "HSE06, DD-r²SCAN, HISS and r²SCAN"}, "the_electron's_capture_is": {"inverted": "HSE06, DD-r²SCAN, HISS and r²SCAN"}, "the_hole's_capture_is": {"inverted": "HSE06, DD-r²SCAN, HISS and r²SCAN"}, "range_of_λ_among_the_hybrids_as_percent_of_its_mean": 25}, "atoms_in_HSE06": {"orbital_that_takes_the_carrier": "By Löwdin's projections at x = 0.5 and one k-point, which can make like atoms differ, it has 92% on Fe1 (mostly d), and 0% on the half of the atoms that is furthest from the defect.", "bonds_and_near_distances_that_change_most_Å_from_0_to_-1": ["As4–Fe1 2.305 → 2.287", "As2–Fe1 2.305 → 2.287", "As3–Fe1 2.304 → 2.287", "As1–Fe1 2.304 → 2.287", "B2–As6 2.055 → 2.045", "As5–B1 2.055 → 2.045"], "columns": "atom | place at x = 0, in Å from the defect's middle | move to x = 1, in Å | moments at x = 0 and 1, in μB | Bader charges likewise", "nearest_atoms": ["Fe1 | 0.00 0.00 0.00 | 0.00 0.00 0.00 | 3.66 3.28 | 0.72 0.63", "As1 | -1.33 1.33 -1.33 | 0.01 0.00 0.01 | 0.16 0.08 | -0.40 -0.36", "As2 | -1.33 -1.33 1.33 | 0.01 0.00 -0.01 | 0.16 0.08 | -0.40 -0.36", "As3 | 1.33 1.33 1.33 | -0.01 0.00 -0.01 | 0.16 0.08 | -0.40 -0.36", "As4 | 1.33 -1.33 -1.33 | -0.01 0.00 0.01 | 0.16 0.08 | -0.40 -0.37", "B1 | 0.00 2.44 2.44 | 0.01 0.01 0.00 | 0.02 0.01 | 0.22 0.22", "B2 | 0.00 -2.44 -2.44 | 0.01 -0.01 0.00 | 0.02 0.01 | 0.22 0.22", "As5 | 1.20 3.62 3.62 | 0.00 0.00 0.00 | 0.02 0.01 | -0.20 -0.20", "As6 | 1.20 -3.62 -3.62 | 0.00 0.00 0.00 | 0.02 0.01 | -0.20 -0.20"]}, "curves_in_HSE06": {"columns": "x | Q in u½Å | the cell's energy in eV above its own minimum, of Fe_B(0) | of Fe_B(-1). Brackets mark a point that the curve leaves out, as one charge's electrons are changing their state there or before it, and a dash one that wasn't obtained.", "points": ["-8.36 | -4.23 | 2.588 | 3.157", "-6.06 | -3.07 | 1.391 | 1.843", "-3.92 | -1.99 | 0.593 | 0.915", "-1.87 | -0.95 | 0.137 | 0.317", "0.00 | 0.00 | 0.000 | 0.039", "0.50 | 0.25 | 0.010 | 0.010", "1.00 | 0.51 | 0.040 | 0.000", "2.89 | 1.46 | 0.338 | 0.143", "4.86 | 2.46 | 0.968 | 0.605", "6.84 | 3.47 | 1.938 | 1.405", "8.90 | 4.51 | 3.312 | 2.605"]}, "host_crystal": {"primitive_cell_Å": ["2.3922 -2.3922 0.0000", "-2.3922 0.0000 -2.3922", "2.3922 2.3922 0.0000"], "supercell_matrix": [[-3, 0, 3], [-3, 0, -3], [-3, -6, -3]], "nearest_image_Å": 14.4, "means_over_directions_in_r²SCAN": {"optical_permittivity": 9.33, "static_permittivity": 9.39, "mean_longitudinal_optical_phonon_meV": 87}, "masses_of_one_band_and_valley_in_HSE06": {"electron": {"density_of_states": 0.35, "harmonic_mean": 0.28}, "hole": {"density_of_states": 0.47, "harmonic_mean": 0.22}}}, "notes_on_the_results": {"notes_with_values_in_HSE06_unless_they_name_another_method": ["In the search for starts Fe_B(0) had another spin within 0.1 eV, so its spin is undecided.", "In r²SCAN the search's lowest Fe_B(0) had a net spin of 1 μB, but that method's values here are at HSE06's spin."]}, "run_times": ["HSE06 relaxation and search for lower electronic states in our DFT code, 3 runs (216 atoms): 134 to 154 s each on one H100.", "HSE06 in our DFT code: both charges' relaxations, the points of both curves, and the searches for lower electronic states (216 atoms): 659 s on one H100.", "HSE06 relaxation of the perfect supercell, and band edges in the primitive cell, in our DFT code (216 atoms): 15 s on one H100.", "HSE06 electron–phonon couplings with the band edges in our DFT code (216 atoms): 422 s on one H100.", "DD-r²SCAN in our DFT code: both charges' relaxations, the points of both curves, and the searches for lower electronic states (216 atoms): 1,186 s on one H100.", "DD-r²SCAN relaxation of the perfect supercell, and band edges in the primitive cell, in our DFT code (216 atoms): 26 s on one H100.", "HISS in our DFT code: both charges' relaxations, the points of both curves, and the searches for lower electronic states (216 atoms): 749 s on one H100.", "HISS relaxation of the perfect supercell, and band edges in the primitive cell, in our DFT code (216 atoms): 24 s on one H100.", "r²SCAN in our DFT code: both charges' relaxations, the points of both curves, and the searches for lower electronic states (216 atoms): 4,715 s on 32 vCPUs (AMD EPYC 9755).", "r²SCAN relaxation of the perfect supercell, and band edges in the primitive cell, in our DFT code (216 atoms): 161 s on 32 vCPUs (Intel Xeon)."]}